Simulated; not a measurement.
{"formula": "ErZnGa", "space_group": "P6_3/mmc", "property": "relaxed structure and formation energy", "method": {"name": "r²SCAN", "program": "our DFT code", "known_error": "On compounds of trivalent lanthanides with 4f in the core in our tests, it missed measured volumes by 1.5% and five formation enthalpies by 0.1 eV per atom on average. Its competing phases and elements may have used any of our builds. Put on one zero, their energies agreed within 0.13 meV per atom in nine of ten, but about one magnetic run in fifty ended in another state."}, "notes": ["A learned potential took the relaxation's first steps, and DFT finished it. No distortion of lower symmetry was looked for, except any that an order of spins or orbitals brings, so the crystal may be unstable against one.", "The hull is built from a list of measured and predicted phases of these elements, in the same method. Most of those were relaxed by a learned potential and then loosely by DFT, which in a few left the potential's cell as it was.", "The states at the Fermi level are averaged over about 0.1 eV.", "A real form can lie above another if it is made at high pressure or temperature. DFT can also misrank two forms, as r²SCAN puts rutile above anatase, and hcp Co above bcc.", "Er is calculated as trivalent, with its 4f electrons held in the core, so their moment and levels are left out. Its PAW file is pslibrary's, regenerated with an added f projector that was set by agreement with VASP.", "Holding 4f in the core leaves false steps in formation energy from one lanthanide to the next. The energy above the hull mostly cancels these steps. A frozen 4f shell overstates the lanthanides' contraction."], "values": {"formation_energy_eV_per_atom": -0.641, "energy_above_hull_meV_per_atom": 33, "band_gap_eV": 0.0, "states_at_fermi_level_per_eV_per_atom": 0.37, "unenhanced_sommerfeld_coefficient_mJ_per_K2_per_mol_of_atoms": 0.88, "density_g_per_cm3": 8.64, "volume_Å3_per_atom": 19.38, "magnetic_order_without_4f_moments": "none", "dimensions_of_bonding": 3, "is_polar": false, "nearest_neighbours_Å": {"Zn–Ga": 2.5, "Er–Zn": 3.08}, "neighbours": {"Er": "6 Zn at 3.08 Å, 6 Ga at 3.08 Å and 2 Er at 3.59 Å", "Zn": "3 Ga at 2.50 Å and 6 Er at 3.08 Å", "Ga": "3 Zn at 2.50 Å and 6 Er at 3.08 Å"}, "lowest_mixture_of_other_formulas": [{"formula": "Er3Zn4Ga4", "space_group": "Immm", "share_of_atoms": 0.611, "formation_energy_eV_per_atom": -0.601, "structure_is_from": "Alexandria"}, {"formula": "ErGa", "space_group": "Cmcm", "share_of_atoms": 0.222, "formation_energy_eV_per_atom": -0.744, "structure_is_from": "the Materials Project"}, {"formula": "ErZn2", "space_group": "Imma", "share_of_atoms": 0.167, "formation_energy_eV_per_atom": -0.455, "structure_is_from": "the Materials Project"}], "energy_above_that_mixture_meV_per_atom": -32}, "structure": {"cell": {"a": 4.322, "c": 7.187}, "sites": [["Er", "2a", 0, 0, 0], ["Zn", "2c", "1/3", "2/3", 0.25], ["Ga", "2d", "1/3", "2/3", 0.75]], "relaxed_in": "r²SCAN", "before_relaxation": {"source": "a calculated one from the Materials Project", "space_group": "P6_3/mmc", "cell": {"a": 4.407, "c": 7.078}, "sites": [["Er", "2a", 0, 0, 0], ["Zn", "2c", "1/3", "2/3", 0.25], ["Ga", "2d", "1/3", "2/3", 0.75]]}}, "notes_on_the_results": {"notes": ["The formation energy is relative to hcp Er (taken without spin, though weak 5d moments would lower that metal by about 20 meV per atom in r²SCAN with 4f frozen), hcp Zn and α-Ga.", "The crystal lies 33 meV per atom above another structure of this formula, one from the Materials Project in space group P6_3mc. That structure has a formation energy of −0.673 eV per atom and 19.3 Å³ per atom, and is listed with 6 atoms in its primitive cell. On its own mesh of k-points, that structure's gap is zero in r²SCAN. The Materials Project or the COD lists a sample in that space group.", "The relaxed crystal is itself among the listed phases, one from the Materials Project, and the Materials Project or the COD lists a sample in its space group.", "No lower state came from starting with parallel or opposed spins."]}, "run_times": {"relaxation_and_ground_state": ["The learned potential PET-OMat, first guess at the structure, which DFT may not use (6 atoms): 11 s on 4 vCPUs (AMD EPYC).", "Our DFT code, r²SCAN single point, 12 runs: from 6 s (6 atoms, 320 k-points, light settings) to 18 s (12 atoms, 160 k-points, spin-polarised, light settings) on 4 vCPUs (AMD EPYC), summing to 2.2 min.", "Our DFT code, r²SCAN single point (12 atoms, 256 k-points, spin-polarised, light settings): 14 s on 16 vCPUs (AMD EPYC).", "Our DFT code, r²SCAN relaxation (6 atoms, 486 k-points, 5 steps): 16 s on 4 vCPUs (AMD EPYC).", "Our DFT code, r²SCAN relaxation (6 atoms, 1,008 k-points, 4 steps): 8 s on 16 vCPUs (AMD EPYC).", "Our DFT code, r²SCAN single point with band energies (6 atoms, 486 k-points, bands at 155 k-points): 11 s on 4 vCPUs (AMD EPYC).", "Together these used 17 vCPU-minutes."]}}